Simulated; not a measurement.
{"formula": "NaPb2ScCl8", "space_group": "P2/m", "property": "orbital make-up of the electronic states", "method": {"name": "r²SCAN+rVV10, with Löwdin's projections of the states", "program": "our DFT code", "known_error": "In our tests on 61 crystals, our DFT code and VASP agreed within 0.05 eV on a centre and 1 point on a share nine times in ten, but another choice of orbitals often changes a share by 10 to 60% of itself, and typically moves a centre by 0.1 eV, or by 0.3 for an early metal's d and 0.7 for a metal's p."}, "notes": ["Our DFT code projects the states on free atoms' orbitals, made orthogonal by Löwdin's method, and our own script averages over energy, so counts and shares are approximate.", "A shell's centre is the mean energy of the middle 80% of its filled states, over all its element's atoms, and its marks are the means around their 10% and 90% points. Its count includes its share of the bonds, so a formally empty shell has one too.", "Energies are from the valence-band top, and states are counted down to −17 eV. A shell may have gaps between its marks, so its centre is a mean and needn't be a level. Weight in a distant band can pull a mark far out, and the centre too.", "The shares of the highest filled and the lowest empty state are means over any states that are degenerate with them. Those within 0.3 eV can differ, since a flatter band nearby can outweigh that state.", "The rest of the states lies in shells that aren't named, such as most elements' outer s, or in no orbital, as between the atoms. Most metals' empty p shells aren't projected on, so their neighbours' counts and shares take in part of that weight.", "The d shell of Sc is wide enough to take in part of the neighbours' states, so its weight in the filled states can be too high.", "These states are calculated without spin–orbit coupling, which would split Pb 6p.", "The remaining notes are on the crystal's structure and ground state.", "The gap of a halide in r²SCAN+rVV10 is typically 25 to 35% too narrow, by our tests.", "With spin–orbit coupling a gap in r²SCAN+rVV10 is usually too narrow, so it needn't be nearer the real one than the gap without."], "values": {"filled_shells": {"Pb 6s": {"electrons_per_atom": 2.0, "centre_eV": -5.91, "lower_mark_eV": -7.7, "upper_mark_eV": -0.4}, "Pb 6p": {"electrons_per_atom": 1.2, "centre_eV": null, "lower_mark_eV": null, "upper_mark_eV": -1.8}, "Sc 3d": {"electrons_per_atom": 1.5, "centre_eV": null, "lower_mark_eV": null, "upper_mark_eV": -1.5}, "Cl 3p": {"electrons_per_atom": 5.5, "centre_eV": -1.92, "lower_mark_eV": -3.2, "upper_mark_eV": -0.8}}, "shares_within_0.3_eV_of_the_valence_band_top_percent": {"Cl 3p": 79, "Pb 6s": 19, "Sc 3d": 1, "Pb 6p": 1, "the rest": 1}, "shares_within_0.3_eV_of_the_conduction_band_bottom_percent": {"Sc 3d": 78, "Pb 6p": 12, "Cl 3p": 6, "the rest": 4}, "shares_of_the_highest_filled_state_percent": {"Cl 3p": 79, "Pb 6s": 19, "Sc 3d": 1, "the rest": 1}, "shares_of_the_lowest_empty_state_percent": {"Sc 3d": 75, "Pb 6p": 19, "Cl 3p": 3, "the rest": 3}}, "structure": {"cell": {"a": 6.236, "b": 8.215, "c": 6.558, "beta": 90.47}, "sites": [["Na", "1a", 0, 0, 0], ["Pb", "2l", 0.5, 0.2515, 0.5], ["Sc", "1b", 0, 0.5, 0], ["Cl", "2m", 0.2534, 0, 0.6581], ["Cl", "2n", 0.2116, 0.5, 0.6794], ["Cl", "4o", 0.2322, 0.2769, 0.1377]], "relaxed_in": "r²SCAN+rVV10", "starting_structure": "a calculated one from the Alexandria database"}, "ground_state": {"method": "r²SCAN+rVV10", "program": "our DFT code", "energy_above_hull_meV_per_atom": 53, "magnetic_order": "none"}, "notes_on_the_results": {"notes": ["Part of Pb 6p lies far down, among the s bands, which pull its lower mark down to −14.2 eV, and can pull its centre too, which comes out at −4.59 eV, so neither is given as a value.", "Part of Sc 3d lies far down, among the s bands, which pull its lower mark down to −11.2 eV, and can pull its centre too, which comes out at −3.09 eV, so neither is given as a value."]}, "run_times": {"this_property": ["Our DFT code, r²SCAN+rVV10 single point with density of states (12 atoms, 48 k-points, 567-point k-mesh for the density of states): 28 s on 16 vCPUs (Intel Xeon)."]}}